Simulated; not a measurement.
{"property": "capture of carriers at a defect's level", "host": "4H-SiC", "formula": "SiC", "space_group": "P6_3mc", "defect": "a vacancy of C next to a vacancy of Si", "symbol": "v_C–v_Si", "level": "(-2/-3)", "lies_on": "the hexagonal site of C and the quasi-cubic site of Si", "series": ["Capture at the levels of v_C–v_Si in 4H-SiC", "Capture at the (-2/-3) level of v_C in 4H-SiC, alone and with a neighbouring defect", "Capture at the (-2/-3) level of v_Si in 4H-SiC, alone and with a neighbouring defect"], "method": "Every value is calculated by DFT, and not measured, in our plane-wave PAW DFT code. Each is under its method's name: the screened hybrid HSE06; DD-r²SCAN, which is r²SCAN with a share of 1/ε∞ = 0.151 of unscreened exact exchange; the middle-range hybrid HISS; or plain r²SCAN, whose gap is too narrow. The cell has 160 sites, on r²SCAN's lattice, with a shifted 2×2×2 k-mesh and smooth cutoffs centred on 390 eV (HSE06, DD-r²SCAN, HISS and r²SCAN). Each charge's start came from a search of many sites, shapes and spins in r²SCAN and HSE06, on an earlier build. HSE06 relaxed those starts. To find two states that a downhill path joins, one charge's structure is then given the other charge and relaxed. Each method relaxed both states at those spins, and followed each along the line through the minima, with closed shells kept unpolarised. Lower electronic states were searched for at both minima's structures, and not at the other points. The points take a looser SCF tolerance than the default, which moved a test's energy by under 0.2 meV. Where the carrier leaves its orbital on the defect, the difference of the two curves is extended as a straight line. Levels have Kumagai and Oba's correction (Phys. Rev. B 89, 195205), and count from that method's own band edges. The ions beyond the cell are added, as a second vibration that a point charge displaces, to the relaxation energies, Huang–Rhys factors, light, barriers and cross-sections. Cross-sections follow Alkauskas, Yan and Van de Walle (Phys. Rev. B 90, 075202), on each method's anharmonic curves. All take HSE06's electron–phonon coupling with the bands within 26 meV of the edge, uncorrected for the cell's charge, and a point charge's Sommerfeld factor at HSE06's harmonic mean mass. That analysis is by our own code. There is no spin–orbit coupling, dispersion term, vibrational entropy or narrowing of the gap by vibrations.", "lab_check": {"result": "This kind missed most of the marks that were set before it was compared with measurements. Only its levels passed. The figures are HSE06's, mostly for Si, Ge and GaN, and no gate oxide or silicon nitride was checked.", "levels": "Passed in HSE06 and DD-r²SCAN, and missed in the other two. 55 of 57 were found, and missed by 0.13 eV on average (10% of the gap), and by up to 0.67. DD-r²SCAN's missed by 0.13, HISS's by 0.18 and r²SCAN's by 0.28. Differences within a host missed by 0.14 eV, which is 90% of their mean size, though those over 0.2 eV had the right sign in 93% of pairs. The only three in oxides (Ga₂O₃ and ZnO) were all about 0.4 eV too shallow (34 to 71% of their depth). HSE06's gaps of GaN and AlN are 8% too narrow, and the other hybrids' 5 to 16% too wide. Oxides' gaps may be further off.", "relaxation_energies": "Missed. 20 were too large by 0.17 eV on average (53% of the measured mean), as an offset and not a factor, and the other hybrids' were larger still. In GaN about 0.07 eV of that comes from how the measured ones are defined. Changes within a host were good to 28%, and those over 0.1 eV had the right sign in 96% of pairs. Ten phonon energies were 37% too low, largely as they leave out the ions beyond the cell.", "light": "Missed. All 16 energies were too low, by 0.45 eV on average (17%; DD-r²SCAN's missed by 12% and HISS's by 11%) and by up to 1.3 in ZnO, though changes over 0.2 eV within a host all had the right sign. Ten widths in GaN were within 11% on average, but their order was unreliable.", "cross_sections": "Missed badly. 30 of 44 got a value. The 16 that release under three times their relaxation energy were off by a median factor of 10, and by up to 10⁵. The other 14 were off by a median factor of about 6,000, and by up to 10¹⁰ or more, nearly all too low, as were all 7 at attractive centres.", "barriers": "Missed. The cross-sections' own had a value for only 11, which missed by 0.02 eV on average, or as much as their size. Of the 16 classical barriers on the curves, 8 were under 0.1 eV, and the rest were 0.12 to 2.3 eV. So a high barrier or a small cross-section here doesn't show that the real capture is slow."}, "known_error": "A random sample, of 69 levels of 25 defects, was repeated in HSE06 in a cell about twice as large, at one k-point. In gaps over 2 eV the levels moved by 0.3% of the gap on average, the relaxation energies by 1.5% of their mean and the barriers by 5% of theirs. In narrower gaps those were 1.3%, 7% and 27%, the last mostly in a few cases. Cross-sections typically moved under twofold, but at worst by over 10⁵ (in Ge). By the later, fuller set of those repeats, about one in nine distances between the minima, and one in seven Huang–Rhys factors, moved by 10% or more. Searching 26 crossings in all coordinates changed their barriers by about 20% of their mean, and lowered 5 by over 0.1 eV. In a small cell, VASP's HSE06 repeated 172 sums of the two relaxation energies to 0.3% of their mean in the wider gaps, and to 0.5% in the narrower. In one more it ended in another electronic state, and was 55% higher. A barrier that rests on an extended curve is rough. Searching 61 defects again, with three times the random moves, found a lower state at 7 of their 183 stable charges (4%).", "definitions": "Q is the mass-weighted distance along the straight line from the higher charge's minimum (x = 0) to the lower's (x = 1). A charge's relaxation energy is its energy at the other's structure above its own minimum. Its phonon energy is from the cell's curvature along Q about that minimum, and its Huang–Rhys factor counts the phonons in its relaxation. A barrier on the curves is the least classical energy at which the two states meet, with the carrier at its band's edge. Tunnelling or a crossing off the line can make a real activation energy far lower, and a repulsive centre's field adds to it. Marcus's is (released − λ)²/4λ, for the mean relaxation energy λ, where the two are within twofold. A capture is inverted if it releases more than the final charge's relaxation energy. Light's energies are vertical ones, between the level and that band's edge. They're given where they lie in the gap and both charges keep the carrier on the defect, and don't show that it glows. A width is at half height, for a Gaussian. It takes one vibration along the line for all those in the cell, and so is narrower than they would give wherever soft and stiff ones both take part. A cross-section is for direct capture by many phonons alone, into one final structure, and is the coefficient over √(3kT/m), with the density-of-states mass. It leaves out capture through excited or hydrogen-like states, other vibrations, Auger capture and light, so a real one can be far larger. The carrier is taken to be in its band, though many oxides trap holes by themselves. A host's atom between the sites, with an empty site beside it, has sometimes just swung aside by about 1 Å, with its bonds whole. A small v is a vacancy.", "notes_with_values_in_HSE06_unless_they_name_another_method": ["Some of these results are doubtful; see the notes after them."], "band_gap_eV": {"HSE06": 3.14, "DD-r²SCAN": 3.5, "HISS": 3.68, "r²SCAN": 2.61}, "level_above_valence_band_eV": {"HSE06": 3.06, "DD-r²SCAN": 3.16, "HISS": 3.39, "r²SCAN": 2.65}, "distance_between_the_minima_u½Å": {"HSE06": 1.62, "DD-r²SCAN": 1.61, "HISS": 1.7, "r²SCAN": 1.54}, "longest_move_of_an_atom_Å": {"HSE06": 0.18, "DD-r²SCAN": 0.18, "HISS": 0.19, "r²SCAN": 0.17}, "part_of_each_relaxation_energy_from_ions_beyond_the_cell_eV": 0.09, "states": [{"charge": -2, "net_spin_μB": 0, "structure_in_HSE06": "A 4-fold site of Si is empty. A 4-fold site of C is empty. The two empty sites are 1.88 Å apart.", "relaxation_energy_eV": {"HSE06": 0.48, "DD-r²SCAN": 0.49, "HISS": 0.56, "r²SCAN": 0.42}, "phonon_energy_meV": {"HSE06": 36, "DD-r²SCAN": 37, "HISS": 38, "r²SCAN": 36}, "Huang_Rhys_factor": {"HSE06": 12.0, "DD-r²SCAN": 12.0, "HISS": 13.0, "r²SCAN": 10.0}}, {"charge": -3, "net_spin_μB": 1, "structure_in_HSE06": "A 4-fold site of Si is empty. A 4-fold site of C is empty. The two empty sites are 1.88 Å apart.", "relaxation_energy_eV": {"HSE06": 0.48, "DD-r²SCAN": 0.5, "HISS": 0.55, "r²SCAN": 0.43}, "phonon_energy_meV": {"HSE06": 38, "DD-r²SCAN": 39, "HISS": 39, "r²SCAN": 37}, "Huang_Rhys_factor": {"HSE06": 11.0, "DD-r²SCAN": 11.0, "HISS": 12.0, "r²SCAN": 10.0}}], "electron_capture": {"reaction": "v_C–v_Si(-2) + e⁻ → v_C–v_Si(-3)", "centre": "repulsive", "energy_released_eV": {"HSE06": 0.08, "DD-r²SCAN": 0.34, "HISS": 0.3, "r²SCAN": -0.05}, "barrier_on_the_curves_eV": {"HSE06": 0.09, "DD-r²SCAN": 0.01, "HISS": 0.03}, "Marcus's_barrier_eV": {"HSE06": 0.08, "DD-r²SCAN": 0.01, "HISS": 0.03, "r²SCAN": 0.13}, "absorbed_light_that_frees_the_carrier_eV": {"HSE06": 0.56, "DD-r²SCAN": 0.84, "HISS": 0.86, "r²SCAN": 0.37}, "direct_multiphonon_cross_section_at_300_K_cm²": {"HSE06": 1.5e-19, "DD-r²SCAN": 3.9e-18, "HISS": 1.8e-18, "r²SCAN": 1.4e-20}, "its_range_among_the_hybrids_in_decades": 1.4, "in_HSE06": {"coupling_eV_per_u½Å": 0.064, "coupling_taken_at": "v_C–v_Si(-3)", "Sommerfeld_factor_at_300_K": 0.00034, "coefficient_at_300_K_cm³_per_s": 3e-12, "cross_section_cm²": {"150 K": 3.8e-21, "450 K": 8.4e-19}, "its_activation_energy_near_300_K_eV": 0.12}}, "hole_capture": {"reaction": "v_C–v_Si(-3) + h⁺ → v_C–v_Si(-2)", "centre": "attractive", "energy_released_eV": {"HSE06": 3.06, "DD-r²SCAN": 3.16, "HISS": 3.39, "r²SCAN": 2.65}, "barrier_rests_on_an_extended_curve_in": "HSE06, DD-r²SCAN, HISS and r²SCAN", "barrier_on_the_curves_eV": {"HSE06": "over 2.5", "DD-r²SCAN": "over 2.5", "HISS": "over 2.5", "r²SCAN": "over 2.5"}, "Marcus's_barrier_eV": {"HSE06": "over 2.5", "DD-r²SCAN": "over 2.5", "HISS": "over 2.5", "r²SCAN": "over 2.5"}, "emitted_light_eV": {"HSE06": 2.58, "DD-r²SCAN": 2.66, "HISS": 2.83, "r²SCAN": 2.23}, "its_width_at_0_K_eV": {"HSE06": 0.36, "DD-r²SCAN": 0.36, "HISS": 0.39, "r²SCAN": 0.33}, "doubts_on_the_cross_section": "In HSE06 the capture releases over three times its relaxation energy, where one vibration gives far too little, and other routes usually take over. An attractive centre often captures much faster through its hydrogen-like states.", "direct_multiphonon_cross_section_at_300_K_cm²": {"HSE06": "under 1e-24", "DD-r²SCAN": "under 1e-24", "HISS": "under 1e-24", "r²SCAN": "under 1e-24"}, "in_HSE06": {"coupling_eV_per_u½Å": 0.023, "coupling_taken_at": "v_C–v_Si(-2)", "Sommerfeld_factor_at_300_K": 40.0}}, "agreement_between_methods": {"the_level_lies": {"in the gap's upper half": "HSE06, DD-r²SCAN and HISS", "outside the gap": "r²SCAN"}, "the_lower_barrier_on_the_curves_is": {"the electron's": "HSE06, DD-r²SCAN, HISS and r²SCAN"}, "the_electron's_capture_is": {"not inverted": "HSE06, DD-r²SCAN, HISS and r²SCAN"}, "the_hole's_capture_is": {"inverted": "HSE06, DD-r²SCAN, HISS and r²SCAN"}, "range_of_λ_among_the_hybrids_as_percent_of_its_mean": 15}, "atoms_in_HSE06": {"orbital_that_takes_the_carrier": "By Löwdin's projections at x = 0.5 and one k-point, which can make like atoms differ, it has 38% on Si3 (mostly p), 10% on Si1 (mostly p) and 10% on Si2 (mostly p), and 8% on the half of the atoms that is furthest from the defect.", "bonds_and_near_distances_that_change_most_Å_from_-2_to_-3": ["Si2–Si1 3.065 → 2.726", "Si2–C7 1.870 → 1.946", "C6–Si1 1.873 → 1.947", "Si4–C4 1.902 → 1.870", "Si5–C5 1.904 → 1.872", "Si6–C8 1.899 → 1.868", "Si7–C9 1.909 → 1.878", "C1–C2 3.338 → 3.360", "C1–C3 3.345 → 3.366"], "shortest_distances_between_a_vacancy's_neighbours_Å": ["Si–Si 3.06 → 2.73 (3.08 in the perfect crystal)", "Si–Si 3.06 → 3.07 (3.08 in the perfect crystal)", "Si–Si 3.08 → 3.07 (3.08 in the perfect crystal)", "C–C 3.34 → 3.36 (3.08 in the perfect crystal)", "C–C 3.34 → 3.37 (3.08 in the perfect crystal)", "C–C 3.37 → 3.35 (3.08 in the perfect crystal)"], "columns": "atom | place at x = 0, in Å from the defect's middle | move to x = 1, in Å | moments at x = 0 and 1, in μB | Bader charges likewise", "nearest_atoms": ["Si1 | -1.53 -1.77 0.30 | 0.16 0.00 0.04 | 0.00 0.10 | 2.26 2.09", "Si2 | 1.54 -1.77 0.30 | -0.17 0.01 0.04 | 0.00 0.10 | 2.28 2.10", "Si3 | 0.00 -0.89 -2.21 | 0.00 0.02 -0.05 | 0.00 0.33 | 2.26 2.08", "C1 | 0.00 0.88 2.34 | 0.00 -0.01 0.01 | 0.00 0.01 | -2.76 -2.77", "C2 | 1.68 1.85 -0.37 | -0.01 0.01 -0.01 | 0.00 0.00 | -2.77 -2.78", "C3 | -1.69 1.85 -0.38 | 0.01 0.01 -0.01 | 0.00 0.00 | -2.77 -2.78", "C4 | -1.51 -1.76 2.17 | -0.01 -0.01 0.05 | 0.00 0.03 | -2.84 -2.86", "C5 | 1.52 -1.76 2.18 | 0.01 -0.01 0.05 | 0.00 0.03 | -2.84 -2.86", "C6 | -3.05 -0.88 -0.32 | 0.08 -0.01 0.01 | 0.00 0.00 | -2.83 -2.80", "C7 | 3.05 -0.88 -0.32 | -0.08 -0.01 0.01 | 0.00 0.00 | -2.83 -2.80", "C8 | 0.00 0.88 -2.80 | 0.00 0.02 -0.05 | 0.00 0.04 | -2.82 -2.86", "C9 | 1.53 -1.78 -2.82 | 0.01 -0.01 -0.05 | 0.00 0.04 | -2.85 -2.87", "Si4 | -3.07 -2.66 2.82 | 0.00 0.00 0.01 | 0.00 0.01 | 2.84 2.85", "Si5 | 3.07 -2.66 2.82 | -0.01 0.00 0.01 | 0.00 0.01 | 2.84 2.85", "Si6 | 0.00 0.88 -4.70 | 0.00 0.01 -0.02 | 0.00 0.02 | 2.84 2.85", "Si7 | 1.53 -1.77 -4.73 | 0.01 0.00 -0.01 | 0.00 0.02 | 2.85 2.86"]}, "curves_in_HSE06": {"columns": "x | Q in u½Å | the cell's energy in eV above its own minimum, of v_C–v_Si(-2) | of v_C–v_Si(-3). Brackets mark a point that the curve leaves out, as one charge's electrons are changing their state there or before it, and a dash one that wasn't obtained.", "points": ["-2.38 | -3.86 | 2.608 | –", "-1.77 | -2.87 | 1.409 | –", "-1.18 | -1.91 | 0.610 | –", "-0.59 | -0.95 | 0.147 | (0.834)", "0.00 | 0.00 | 0.000 | 0.388", "0.25 | 0.40 | 0.025 | 0.226", "0.50 | 0.81 | 0.101 | 0.104", "0.75 | 1.21 | 0.223 | 0.027", "1.00 | 1.62 | 0.392 | 0.000", "1.58 | 2.55 | 0.953 | 0.164", "2.08 | 3.36 | 1.677 | 0.641", "2.54 | 4.10 | 2.627 | 1.451", "2.96 | 4.79 | (3.915) | 2.662"]}, "host_crystal": {"primitive_cell_Å": ["3.0779 0.0000 0.0000", "-1.5390 2.6655 0.0000", "0.0000 0.0000 10.0772"], "supercell_matrix": [[0, 4, 0], [2, -1, -1], [-5, -2, 0]], "nearest_image_Å": 12.3, "means_over_directions_in_r²SCAN": {"optical_permittivity": 6.64, "static_permittivity": 10.0, "mean_longitudinal_optical_phonon_meV": 121}, "masses_of_one_band_and_valley_in_HSE06": {"electron": {"density_of_states": 0.35, "harmonic_mean": 0.34}, "hole": {"density_of_states": 1.6, "harmonic_mean": 0.68}}}, "notes_on_the_results": {"notes_with_values_in_HSE06_unless_they_name_another_method": ["In r²SCAN the level lies outside the gap, so one of the two charges would give up its carrier to a band."]}, "run_times": ["HSE06 relaxation and search for lower electronic states in our DFT code, 3 runs (158 atoms): 22 to 27 s each on one H100.", "HSE06 in our DFT code: both charges' relaxations, the points of both curves, and the searches for lower electronic states (158 atoms): 156 s on one H100.", "HSE06 relaxation of the perfect supercell, and band edges in the primitive cell, in our DFT code (160 atoms): 12 s on one H200.", "HSE06 electron–phonon couplings with the band edges in our DFT code (158 atoms): 106 s on one H100.", "DD-r²SCAN in our DFT code: both charges' relaxations, the points of both curves, and the searches for lower electronic states (158 atoms): 215 s on one H100.", "DD-r²SCAN relaxation of the perfect supercell, and band edges in the primitive cell, in our DFT code (160 atoms): 15 s on one H100.", "HISS in our DFT code: both charges' relaxations, the points of both curves, and the searches for lower electronic states (158 atoms): 272 s on one H100.", "HISS relaxation of the perfect supercell, and band edges in the primitive cell, in our DFT code (160 atoms): 33 s on one H200.", "r²SCAN in our DFT code: both charges' relaxations, the points of both curves, and the searches for lower electronic states (158 atoms): 921 s on 32 vCPUs (AMD EPYC 9755).", "r²SCAN relaxation of the perfect supercell, and band edges in the primitive cell, in our DFT code (160 atoms): 17 s on 32 vCPUs (AMD EPYC)."]}